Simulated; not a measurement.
{"material": "amorphous Zn₇₅Sn₂₀In₅ oxide", "nominal_atomic_percent": {"In": 2.25, "O": 55.06, "Sn": 8.99, "Zn": 33.71}, "how_its_cells_were_made": "The learned potential PET-MAD-S 1.6 cooled 6 melts of about 99 atoms (starting temperature 3200 to 3600 K) at 71 to 230 K/ps, with its pressure corrected to DFT's, to 45% of their starting temperature, and then to 300 K in a few ps. VASP, in r²SCAN+rVV10 without spin, then relaxed each glass's atoms and volume at 0 K. Springs kept the hot anions from pairing. So fast a quench leaves more disorder than a real glass has, and the composition may really crystallise or unmix.", "cells": 6, "density": {"method": "The volume that VASP's r²SCAN+rVV10 gave after the learned potential's quench.", "known_error": "It was 4% from the measured density (root mean square) in 45 oxide glasses and dense films.", "g_per_cm3": 5.95}, "thermal_conductivity": {"method": "Calculated by the harmonic theory of Allen and Feldman, in r²SCAN+rVV10 without spin, by our plane-wave PAW DFT code. That relaxed each cell's atoms again at its volume, to 0.003 eV/Å, and found its force constants by perturbation theory, at 500 eV and Γ. They were interpolated to 4×4×4 wavevectors, with the long-ranged forces of the Born charges. A mode's diffusivity sums its couplings to the others by the heat flux, and we gave that sum's delta function a Gaussian's standard deviation of 0.94 to 0.99 meV, which is four spacings of the lower half of the modes. The modes have Bose–Einstein statistics, and the structure is frozen at every temperature. Anharmonicity, the long free paths of sound waves, any electrons' heat and a film's interfaces are left out.", "known_error": "It usually reads low, and it failed its check on films. For about 55 bulk oxide glasses at room temperature, it gave a median 0.8 of the measured value, and 0.65 to 1.1 for eight in ten. About a quarter of those were measured as diffusivities, which we multiplied by our own heat capacities. For 19 oxide and nitride films the median was 0.8 too, but that range was 0.5 to 1.6, and it predicted the changes between one laboratory's films no better than assuming none. In–Zn and In–Ga–Zn oxides read 0.45 to 0.75, and no oxide of Hf or Zr could be checked. Other temperatures are nearly unchecked, and the cold values can be much lower still, as Si₃N₄'s was at 100 K.", "numerical_tests": "In tests on three to fourteen oxide cells each, other k-points, a higher cutoff or HSE06 moved the value at 300 K by under 2%. Twice the atoms moved Al₂O₃'s by 2%, and SiO₂'s by −1 ± 8%. VASP's force constants, with our own sum, agreed within 3% in two cells.", "cautions": ["Some of these results are doubtful; see the notes after them."], "at_300_k_w_per_m_k": 0.774, "its_standard_error_over_the_cells": 0.02, "by_cell_at_300_k_w_per_m_k": {"1": 0.762, "2": 0.778, "3": 0.825, "4": 0.747, "5": 0.813, "6": 0.721}, "thermal_diffusivity_at_300_k_mm2_per_s": 0.289, "by_temperature_w_per_m_k": {"100 K": 0.457, "150 K": 0.587, "200 K": 0.675, "250 K": 0.734, "300 K": 0.774, "400 K": 0.823, "500 K": 0.849, "600 K": 0.864}, "notes_on_the_results": {"cautions": ["In cell 2, the Bragg reflections are near or over our limit for a glass, so there may be some crystalline order."]}}, "minimum_thermal_conductivity": {"method": "Cahill and Pohl's formula, for comparison, with the speeds of sound from Voigt's averages of VASP's r²SCAN+rVV10 elastic constants. For those a learned potential proposed how the ions follow a strain.", "known_error": "For about 75 oxides and nitrides, the value at 300 K was a median 1.0 times the measured one, and 0.7 to 1.6 for eight in ten. Such cells' Young's moduli average about a fifth under the measured ones, so the speeds are probably a tenth low.", "longitudinal_and_transverse_speeds_km_per_s": [5.08, 2.52], "at_300_k_w_per_m_k": 0.94, "at_high_temperature_w_per_m_k": 1.1}, "thermodynamics": {"method": "Our harmonic sums over the same r²SCAN+rVV10 modes of our DFT code, at constant volume.", "known_error": "They weren't checked against measurements. They leave out anharmonicity, expansion, the glass transition and the configurational entropy.", "heat_capacity_j_per_g_k": {"100 K": 0.209, "150 K": 0.299, "200 K": 0.366, "250 K": 0.415, "300 K": 0.45, "400 K": 0.492, "500 K": 0.516, "600 K": 0.53}, "vibrational_entropy_at_300_k_j_per_k_and_mole_of_atoms": 22.7, "zero_point_energy_mev_per_atom": 60.1}, "vibrations": {"method": "Our sums over the same harmonic r²SCAN+rVV10 modes and Allen–Feldman diffusivities of our DFT code, with the cells pooled. A participation ratio is 1 where all atoms share a mode's energy equally.", "known_error": "They weren't checked against measurements. In four cells of various glasses, VASP's wavenumbers agreed within about 5 cm⁻¹ (root mean square). So small a cell describes the lowest band poorly, and overstates a localised mode's participation ratio.", "columns": ["per cent of the modes", "their mean diffusivity in mm²/s", "per cent of the conductivity at 300 K", "their mean participation ratio at Γ", "per cent of the infrared intensity at Γ, by the Born charges of every cell"], "by_wavenumber_per_cm": {"0 to 50": [1.9, 0.823, 6.7, 0.21, 0.3], "50 to 100": [10.5, 0.417, 18.7, 0.3, 1.2], "100 to 150": [13.7, 0.373, 21.5, 0.34, 1.9], "150 to 200": [9.8, 0.357, 14.4, 0.37, 2.9], "200 to 250": [8.3, 0.281, 9.2, 0.38, 5.0], "250 to 300": [7.1, 0.178, 4.8, 0.33, 6.2], "300 to 350": [5.9, 0.153, 3.2, 0.23, 12.6], "350 to 400": [5.8, 0.183, 3.6, 0.22, 19.5], "400 to 450": [6.7, 0.217, 4.5, 0.24, 16.9], "450 to 500": [7.0, 0.226, 4.5, 0.25, 11.8], "500 to 550": [6.5, 0.211, 3.6, 0.25, 7.7], "550 to 600": [6.3, 0.187, 2.8, 0.21, 5.4], "600 to 650": [5.3, 0.146, 1.7, 0.16, 4.2], "650 to 700": [3.4, 0.081, 0.5, 0.09, 2.9], "700 to 750": [1.4, 0.038, 0.1, 0.03, 1.1], "750 to 800": [0.3, 0.011, 0.0, 0.02, 0.3]}}, "dielectric_response": {"method": "Perturbation theory in r²SCAN+rVV10 by our DFT code, on a shifted 2×2×2 mesh, with the ions' part from the harmonic modes at Γ. One soft mode can dominate that part in a cell, so these are medians over every cell.", "known_error": "These weren't themselves checked against measurements. In 356 oxide cells both constants were a median 2% above those of a method in VASP, whose static constant erred by about 25% against measured oxides. That one was 1.6 to 1.8 times too high for five of nine films with much La or Zr, and only 0.4 to 0.6 of the four highest measured constants, those of Nb₂O₅, SrTa₂O₆, LaLuO₃ and a bismuth borate.", "electronic_dielectric_constant": 4.29, "static_dielectric_constant": 13.7, "mean_born_charges_e": {"In": 3.18, "O": -2.07, "Sn": 3.88, "Zn": 2.12}}, "notes_on_the_results": {"remarks": ["1 of the 6 melts showed Bragg peaks at first, and ended amorphous only when cooled again, faster."]}, "run_times": ["r²SCAN+rVV10 relaxation, perturbation theory with a field and Allen–Feldman sums in our DFT code, 6 runs (98 to 100 atoms): 557 to 779 s each on 16 vCPUs (AMD EPYC)."]}